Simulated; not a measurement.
{"formula": "Sc3Te", "space_group": "P4/mmm", "property": "optical response and colour of a metal", "method": {"name": "r²SCAN", "program": "dft", "known_error": "In our tests on 21 metals, its reflectance near 633 nm missed the measured one by 4 percentage points in the median, but by 19 to 28 in copper, TiN and AuAl₂, and in an earlier test by 38 in VN."}, "notes": ["The spectrum is that of independent particles, without local fields or spin–orbit coupling. The free electrons' damping isn't calculated, but taken as 0.1 eV. The transitions between bands are smeared by 0.1 eV, and their lifetimes, which would smooth peaks and dips, are left out.", "A reflectance is a flat surface's at normal incidence, and the colour is that of its mirror reflection in daylight. They and ε are means over polarisations. The film is free-standing and has that mean ε, and the sunlight is AM1.5G. The sphere is far smaller than the wavelength, and a value for a range is a mean over photon energy. The dip is the lowest clear local minimum from 390 to 750 nm, and its place is only rough.", "These are the figures of the magnetic order that is given, and can change much with that order. The plasma energy and colour can be far off if the moments are false.", "The lowest plasmon is taken as the first energy at which ε₁ rises through zero with an ε₂ under 2, or under 5 if that zero is sharp. The strongest peak of energy loss can lie far higher. Over 8 eV ε₁ often grazes zero, so the plasmon can be many eV wide, and another zero could have counted. Its energy hasn't been tested against measurement."], "caution": "The crystal's structure or ground state is in some doubt; see the notes after the results.", "structure": {"cell": {"a": 3.794, "c": 6.499}, "sites": [["Sc", "1a", 0, 0, 0], ["Sc", "2h", 0.5, 0.5, 0.2559], ["Te", "1b", 0, 0, 0.5]], "relaxed_in": "r²SCAN", "starting_structure": "a calculated one from the Alexandria database"}, "values": {"unscreened_plasma_energy_of_free_electrons_eV": 2.91, "least_unscreened_plasma_energy_over_polarisations_eV": 2.5, "polarisation_of_plasmon_and_onset": "along c", "lowest_plasmon_eV": 15.62, "interband_onset_eV": null, "reflectance_percent": {"450 nm": 38, "550 nm": 37, "633 nm": 39, "650 nm": 40}, "permittivity_at_633_nm": {"ε1": 3.2, "ε2": 11}, "dip_in_reflectance": {"wavelength_nm": 490, "reflectance_percent": 37}, "interband_ε2": {"0.5 eV": 37, "0.75 eV": 26, "1 eV": 18, "1.25 eV": 16, "1.5 eV": 13, "2 eV": 10, "3 eV": 11, "5 eV": 7.6}, "colour_CIELAB": {"L*": 68, "a*": 1, "b*": 0, "C*": 2}, "sunlight_absorbed_by_an_opaque_piece_percent": 55, "daylight_through_a_10_nm_film_percent": 40, "width_of_hyperbolic_range_eV": 0.0, "absorption_of_a_small_sphere_in_water_um2_per_um3": {"400 to 700 nm": 15, "700 to 1350 nm": 8.6}, "mean_interband_ε2_from_800_to_2500_nm": 21}, "ground_state": {"method": "r²SCAN", "program": "dft", "energy_above_hull_meV_per_atom": 113, "magnetic_order": "ferrimagnetic", "kind_of_order_is_decided_in_this_method": false}, "notes_on_the_results": {"notes": ["The free electrons' plasma energy is 2.91 eV (2.5 across c and 3.6 along c). The plasmon is given for light polarised along c, where the crystal conducts best. That polarisation's ε₁ first rises through zero at 0.92 eV, but with an ε₂ of 25 that is too damped to count as a plasmon. The lowest zero that is sharp, or has little loss, is the plasmon at 15.62 eV.", "Up to 8 eV, the mean ε₂ of the transitions between bands has local peaks of 13 at 3.6 eV and 7.6 at 6.1 eV. For light polarised along c, the ε₂ of the transitions between bands is already over 1 at 0.3 eV, the lowest energy that is looked at, so no onset is given. A clear window, in which it stays under 1 just above the plasmon, is looked for only where the plasmon lies under 5 eV.", "At 633 nm, by axis, ε is 5.1 + 9.6i across c and −0.43 + 12i along c. Depending on the polarisation, it reflects 36% across c and 46% along c, a contrast of 11 points by the unrounded values.", "The absorption of a small sphere of it in water has no strong, clear peak between 0.5 and 5 eV, but rises to 64 μm² per μm³ by 5 eV. The sphere's plasmon needs ε₁ near −3.5 and a small ε₂.", "From 1.22 eV to 2.01 eV, ε₁ is negative for one polarisation and positive for another, and that is the widest of several such stretches. But to count as hyperbolic it has to be larger in size than ε₂ in both, and no such range is 0.05 eV wide. Within that stretch it comes nearest at 1.36 eV, where ε is 2.2 + 11i across c and −2.7 + 21i along c.", "The remaining notes are on the crystal's structure and ground state.", "Another structure of this formula, one from Alexandria in space group Cmcm, lies 93 meV per atom below the crystal.", "The magnetic order is undecided, since the lowest states are too close to rank with confidence. DFT often gives a metal weak moments that the real one lacks, so this one's may not be real."]}, "run_times": {"this_property": ["r²SCAN single point with independent-particle optics (4 atoms, 2,250 k-points, 68 bands, k·p interpolation between the k-points, spin-polarised): 2.7 min on 4 vCPUs (Intel Xeon)."]}}